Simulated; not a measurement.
{"formula": "CdGeAs2", "space_group": "I-42d", "property": "relaxed structure and ground state", "method": {"name": "r²SCAN+D4", "program": "dft", "in_general": "The crystal is relaxed with density functional theory in a plane-wave PAW code, using r²SCAN+D4, with spin. That is r²SCAN, a meta-GGA functional, with the D4 correction for dispersion forces. DFT starts from a learned potential's guess (PET-MAD or PET-OMat) where that lies near the starting structure, and from the starting structure too where the guess goes far. A few collinear magnetic orders are tried wherever a moment survives, and the relaxation keeps the starting symmetry unless such an order lowers it. All this is at 0 K, for perfectly ordered crystals, without zero-point energy, spin–orbit coupling or a Hubbard U. D4 adds an attraction between pairs of atoms, whose strength goes by their elements, their numbers of neighbours and their estimated charges, and a term for triples. For many elements the pairs' strength can change abruptly with the number of neighbours, which put steps of up to 40 meV per atom in the energies of their measured crystals as we scaled the cells. Such steps turned up with Be, Na, Mg, K, Ca, Cr, Mn, Fe, Co, Ni, Rb, Sr, Tc, Ru, Pd, In, Sn, Cs, Ba, Eu, Re, Os, Tl and Pb, though seldom with some of them. Smaller ones, of up to about 7 meV per atom, also turned up with some of the other elements, most often Mo and W."}, "values": {"volume_Å3_per_atom": 24.97, "density_g_per_cm3": 5.57, "formation_energy_eV_per_atom": -0.144, "band_gap_eV": 0.17, "least_direct_gap_eV": 0.17, "magnetic_order": "none"}, "structure": {"cell": {"a": 5.959, "c": 11.252}, "sites": [["Cd", "4a", 0, 0, 0], ["Ge", "4b", 0, 0, 0.5], ["As", "8d", 0.2786, 0.25, 0.125]], "relaxed_in": "r²SCAN+D4", "starting_structure": "a calculated one from the Materials Project", "before_relaxation": {"space_group": "I-42d", "cell": {"a": 5.978, "c": 11.329}, "sites": [["Cd", "4a", 0, 0, 0], ["Ge", "4b", 0, 0, 0.5], ["As", "8d", 0.2788, 0.25, 0.125]]}}, "notes_on_the_results": {"notes": ["Relaxed CdGeAs₂: space group I-42d, 8 atoms in the primitive cell, 24.97 Å³ per atom, 5.57 g/cm³", "Neighbours: Cd has 4 As at 2.64 Å [CdAs₄ tetrahedron, angles 107 to 116°]. Ge has 4 As at 2.44 Å [GeAs₄ tetrahedron]. As has 2 Ge at 2.44 Å and 2 Cd at 2.64 Å.", "Formation energy: −0.144 eV per atom, from hcp Cd (space group P6_3/mmc), Ge (space group Fd-3m) and grey As (space group R-3m).", "Magnetism: no moments survive from a start with parallel spins.", "Band gap (r²SCAN+D4): 0.17 eV, direct, at Γ."]}, "run_times": {"this_calculation": ["r²SCAN+D4 single point, 5 runs (8 atoms): from 6 s (75 k-points, light settings) to 28 s (75 k-points, spin-polarised) on 4 vCPUs, summing to 82 s.", "r²SCAN+D4 relaxation (8 atoms, 200 k-points, 4 steps): 49 s on 4 vCPUs (AMD EPYC).", "r²SCAN+D4 single point with band energies, 3 runs (8 atoms, 147 k-points): from 16 s (bands at 3 k-points) to 24 s (bands at 70 k-points) on 4 vCPUs, summing to 58 s.", "Together these used 13 vCPU-minutes."]}}